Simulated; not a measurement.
{"formula": "BaPd2S4", "space_group": "P2_1/m", "property": "electric field gradients and quadrupole couplings", "method": {"name": "r²SCAN", "program": "dft", "known_error": "In our tests on 74 crystals, 83 quadrupole couplings of various elements lay typically 10% from the measured ones, and within 25% four times in five, though small ones can be far off."}, "notes": ["The gradients are for atoms at rest. Vzz is the tensor's principal value of largest size. A coupling is the size of eQVzz/h, for the isotope's tabulated quadrupole moment Q (Stone, IAEA, INDC(NDS)-0833, 2021). A site's number counts its element's sites in the structure's order."], "caution": "Some of these results are doubtful; see the notes after them.", "structure": {"cell": {"a": 6.752, "b": 6.819, "c": 7.27, "beta": 110.03}, "sites": [["Ba", "2e", 0.2851, 0.25, 0.4945], ["Pd", "2a", 0, 0, 0], ["Pd", "2e", 0.5172, 0.25, 0.0109], ["S", "2e", 0.0264, 0.25, 0.7877], ["S", "2e", 0.7964, 0.25, 0.5096], ["S", "4f", 0.3676, 0.0047, 0.1443]], "relaxed_in": "r²SCAN", "starting_structure": "a calculated one from the Materials Project"}, "values": {"sites": {"Ba": {"Vzz_1e21_V_per_m2": -3.75, "asymmetry": 0.02, "isotope": "137Ba", "quadrupole_coupling_size_MHz": 21.4, "highest_NQR_line_MHz": 10.7}, "Pd1": {"Vzz_1e21_V_per_m2": null}, "Pd2": {"Vzz_1e21_V_per_m2": null}, "S1": {"Vzz_1e21_V_per_m2": 17.2, "asymmetry": 0.56, "Vzz_axis": "towards a neighbouring S", "isotope": "33S", "quadrupole_coupling_size_MHz": 28.9, "highest_NQR_line_MHz": 15.2}, "S2": {"Vzz_1e21_V_per_m2": 25.5, "asymmetry": 0.07, "Vzz_axis": "towards a neighbouring S", "isotope": "33S", "quadrupole_coupling_size_MHz": 42.8, "highest_NQR_line_MHz": 21.4}, "S3": {"Vzz_1e21_V_per_m2": 5.35, "asymmetry": 0.84, "Vzz_axis": "at 51° to its shortest bond (to Pd)", "isotope": "33S", "quadrupole_coupling_size_MHz": 8.97, "highest_NQR_line_MHz": 4.99}}}, "ground_state": {"method": "r²SCAN", "program": "dft", "energy_above_hull_meV_per_atom": 0, "magnetic_order": "none"}, "notes_on_the_results": {"notes": ["In 10²¹ V/m², Vzz comes out as −3.8 (asymmetry 0.74) at Pd1 and +1.49 (asymmetry 0.52) at Pd2. That isn't given as a value, since it's what is left of large parts that cancel, on which our codes have disagreed.", "By Löwdin's projections, S1's p orbital along the axis of Vzz holds 1.11 electrons, and the two across it 1.58 each on average; S2's p orbital along the axis of Vzz holds 1.04 electrons, and the two across it 1.73 each on average; S3's p orbital along the axis of Vzz holds 1.45 electrons, and the two across it 1.57 each on average. These counts move charge from anions to cations, so they compare only between sites with like neighbours, and to about 0.03 electron. They can explain a change of tens of percent in a gradient, but no smaller one.", "Where the asymmetry is near 1, Vzz's sign and axis say little.", "The remaining notes are on the crystal's structure and ground state.", "At its size, the gap in r²SCAN is typically 20 to 40% too narrow, by our tests, and can be under half the real one."]}, "run_times": {"this_property": ["r²SCAN single point with electric field gradients (14 atoms, 120 k-points): 11 s on 4 vCPUs (AMD EPYC).", "r²SCAN single point (14 atoms, 120 k-points): 15 s on 4 vCPUs (AMD EPYC).", "Together these used 1.7 vCPU-minutes."]}}